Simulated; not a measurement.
{"step": "Ru(chd)(CO)2* → Ru(chd)(CO)* + CO*", "abbreviations": {"chd": "1,3-cyclohexadiene, C6H8"}, "face": "RuAl(110)", "about": "Part of a network of reactions for the thermal atomic layer deposition of RuAl on itself. The slab was cut from the crystal at rev-vdW-DF2's lattice (a = 2.993 Å), and is 6.3 Å thick, with its lowest 50% of atoms held and Al and Ru outermost. In rev-vdW-DF2 its surface energy is 42% above that of the lowest face that was tried, (100), at chemical potentials midway between those of the film's equilibria with its two neighbouring solids. In rev-vdW-DF2's tests of this slab with Cl, CO and an adatom, a finer k-mesh than the energies' moved an energy of adsorption by up to 0.007 eV (0.4%), a wider cell (where the site was the same) by 0.01 eV (0.6%), and more held layers by 0.05 eV (2.7%), where the percentages are of those energies' mean size. The clean slab has no moment in rev-vdW-DF2, but r²SCAN+rVV10 has a magnetic state that is 1 meV an atom lower, which isn't used.", "method": "Plane-wave PAW DFT in our DFT code. rev-vdW-DF2 made the structures and vibrations, from starts that learned potentials proposed, and r²SCAN+rVV10, optB88-vdW and RPBE are single points on those structures. optB88-vdW is close kin to rev-vdW-DF2, so their agreement shows little, and RPBE has no dispersion, so it binds large fragments too weakly. A star marks what is adsorbed. Each fragment is alone in its cell on a clean face, where a film that grows is crowded and rough. Energies are electronic, with no zero-point energy unless they say so. The slab is Al56Ru56, with its lowest 56 atoms held, in a cell of 1.77 nm² by 25 Å, with a dipole correction. Its k-mesh is 2×2 shifted for structures and 3×3 shifted for energies, which are extrapolated from a Gaussian smearing of 0.2 eV. Each energy had a search for lower electronic states. rev-vdW-DF2's also tested for a magnet, and the other methods have spin only where it found one. Wavenumbers are with the slab held still, so by the reduced mass the stretch of a bond to one of its atoms is too low, by up to about half where that atom is much the lighter. Reactants and products are each at their lowest found, and apart, from runs that aren't among those timed here. Atoms count as bonded within 1.22 times the sum of their covalent radii plus 0.1 Å, and hollows of different stacking aren't told apart.", "search": "The learned potential PET-MAD began 18 scans and 40 guesses with the bonds half made, and refined the lowest, which it also tried at 24 other places. Another learned potential climbed from 32 copies of the lowest tops. DFT tried 4 of the lowest paths, and a lower one may exist. Moves between sites and conformers are taken to be faster than the step. One calculator jumped between all these structures, which is the likely cause of any warning on its trajectory's energy.", "known_errors": ["Against 15 barriers of small molecules on Ru, Rh, Ir and NiAl, derived from measurements (three are those of functionals that match molecular beams, one of them RPBE), the mean absolute error was 0.41 eV (46% of the mean size) in rev-vdW-DF2, 0.50 (55%) in r²SCAN+rVV10, 0.35 (39%) in optB88-vdW and 0.16 (18%) in RPBE. On average rev-vdW-DF2 put the 7 from the gas 0.56 eV (77%) too low, the 5 splittings on the surface 0.29 eV (31%) too low and the 3 recombinations 0.28 eV (22%) too high. In rev-vdW-DF2, 29 differences between them of over 0.2 eV (0.87 on average) were 58% off, and 86% had the right sign. So rev-vdW-DF2 missed our pass mark (0.2 eV and 25%, with differences under 50% off and 85% right in sign). RPBE met it. Trends between faces are barely tested. No measured case had a halogen, a precursor or a large ligand, or was on Mo or a silicide.", "In all 26 whole reactions that were checked against tabulated enthalpies (of metal halides, carbonyls and RuO₄), all four methods put the way from the gaseous precursor to the film too far uphill, by a mean 1.6 to 1.9 eV a molecule (47% to 57% of the mean size). Their spread doesn't show this error, and how it's shared among the steps is unknown.", "A random 162 steps were searched again on PET-MAD alone, about three times as hard and from another seed. In rev-vdW-DF2 its top was over 0.1 eV lower (about 14% of a typical barrier) in 24, and that much higher in 11. Only 10 of the lower ones were converged saddles that lead to the products, and those were at most 0.5 eV lower.", "As a test of the program alone, VASP made r²SCAN+rVV10 single points on the same structures for 1099 steps of smaller fragments without spin. Its barriers differed from our DFT code's by a mean 0.004 eV (0.6% of their mean size), and by at most 0.03."], "outcome": "In DFT a rough band between a minimum of the reactants and one of the products showed no saddle above both, so the top is the highest minimum on it.", "top_above_the_reactants_eV": {"rev-vdW-DF2": 0.16, "r²SCAN+rVV10": 0.11, "optB88-vdW": 0.18, "RPBE": 0.18, "range": "0.07 eV, 44% of their mean size (0.07 eV without RPBE)"}, "reaction_energy_eV": {"rev-vdW-DF2": -0.26, "r²SCAN+rVV10": -0.41, "optB88-vdW": -0.18, "RPBE": -0.42, "range": "0.24 eV, 76% of their mean size (0.23 eV without RPBE)", "signs": "agree"}, "rates": {"about": "By transition-state theory, at kT/h over the highest in free energy of the top and the two sides, with no tunnelling, diffusion or count of equivalent paths. Where two fragments meet, a constant is per site, and is to be multiplied by both coverages. The adsorbate's atoms vibrate harmonically on a rigid slab, with imaginary modes and those under 50 cm⁻¹ raised to that, which understates the entropy of what is loosely bound.", "°C": [200, 300, 400], "forward": {"rev-vdW-DF2_zero_point_change_to_the_top_eV": -0.02, "rev-vdW-DF2_prefactor_over_the_top_at_300_°C_per_s": "2.3e+13", "log10_rate_constant_per_s": {"rev-vdW-DF2": [11.8, 12.2, 12.4], "r²SCAN+rVV10": [12.3, 12.5, 12.8], "optB88-vdW": [11.6, 12.0, 12.3], "RPBE": [11.6, 12.0, 12.3], "range": [0.7, 0.5, 0.5], "range_without_RPBE": [0.7, 0.5, 0.5]}}, "backward": {"rev-vdW-DF2_zero_point_change_to_the_top_eV": -0.03, "rev-vdW-DF2_prefactor_over_the_top_at_300_°C_per_s": "9.6e+12", "log10_rate_constant_per_s": {"rev-vdW-DF2": [8.8, 9.6, 10.2], "r²SCAN+rVV10": [7.6, 8.6, 9.3], "optB88-vdW": [9.4, 10.1, 10.6], "RPBE": [6.8, 7.9, 8.8], "range": [2.6, 2.2, 1.8], "range_without_RPBE": [1.8, 1.5, 1.3]}}}, "in_rev-vdW-DF2": {"apart": {"Ru(chd)(CO)2*": "Ru to 1 Al and 2 Ru; C to 1 Ru (×2)", "Ru(chd)(CO)*": "Ru to 2 Al and 2 Ru; C to 1 Ru; H to 1 Ru; C to 1 Al and 2 Ru; O to 1 Ru", "CO*": "C to 1 Ru"}, "along_the_path": {"before": {"eV_against_the_top_on_the_structures_mesh": -0.15, "parting_Ru1–C18_Å": 2.17, "bonded": "Ru to 1 Al and 2 Ru; C to 1 Ru (×2)"}, "top": {"eV_against_the_top_on_the_structures_mesh": 0.0, "parting_Ru1–C18_Å": 3.14, "bonded": "Ru to 1 Al and 2 Ru; C to 1 Ru; C to 2 Ru"}, "after": {"eV_against_the_top_on_the_structures_mesh": 0.0, "parting_Ru1–C18_Å": 3.14, "bonded": "Ru to 1 Al and 2 Ru; C to 1 Ru; C to 2 Ru"}}, "at_the_top": {"bonds_to_the_slab_Å": {"Ru1–Al(s)": [2.5], "Ru1–Ru(s)": [2.65, 2.73], "C16–Ru(s)": [2.03], "C18–Ru(s)": [1.92, 2.24]}, "own_bonds_Å": {"Ru1–C2": 2.2, "Ru1–C4": 2.16, "C2–C4": 1.43, "Ru1–C6": 2.2, "C4–C6": 1.43, "C6–C8": 1.51, "C8–C11": 1.53, "Ru1–C14": 2.32, "C2–C14": 1.41, "C11–C14": 1.51, "Ru1–C16": 2.0, "C16–O17": 1.19, "C18–O19": 1.19}, "bader_charge_e": -1.04, "bader_charges_e": {"Ru1": 0.09, "C2": -0.09, "C4": -0.1, "C6": -0.08, "C8": 0.05, "C11": 0.05, "C14": -0.11, "C16": 0.68, "O17": -1.13, "C18": 0.56, "O19": -1.11}, "work_function_eV": {"clean": 4.91, "with_it": 4.7}, "d_band_centre_of_the_bonded_atoms_when_clean_eV": -0.83, "largest_move_of_a_slab_atom_Å": 0.17, "wavenumbers_cm-1": "46 60 66 86 109 113 118 145 161 168 220 229 256 291 355 368 397 404 412 429 480 521 543 587 734 803 821 843 873 893 923 961 982 991 1056 1085 1109 1132 1154 1243 1276 1314 1353 1367 1380 1416 1447 1718 1737 2575 2601 2907 2921 3035 3062 3082 3102", "structure_Å": "Ru1 0.00 0.00 2.12; C2 -0.46 -0.93 4.06; H3 -1.38 -0.61 4.55; C4 0.74 -0.16 4.15; H5 0.80 0.75 4.74; C6 1.79 -0.58 3.26; H7 2.65 0.09 3.18; C8 2.10 -2.04 3.08; H9 2.70 -2.18 2.14; H10 2.76 -2.39 3.89; C11 0.81 -2.87 3.02; H12 0.81 -3.66 3.80; H13 0.76 -3.46 2.06; C14 -0.43 -2.02 3.17; H15 -1.38 -2.53 2.96; C16 0.95 1.76 2.06; O17 1.50 2.51 2.81; C18 -2.97 -0.85 1.56; O19 -3.46 -1.09 2.62; Al(s) 0.68 -1.10 -0.01; Ru(s) 0.60 1.56 0.07; Ru(s) -1.84 -0.24 0.13; Ru(s) -4.23 -1.91 0.05"}}, "notes": ["Whatever has over nine atoms other than H is in a wider cell than the rest. Each energy is taken against its own cell's clean slab.", "Another path has a saddle in rev-vdW-DF2, at +0.07 eV from this top."], "run_times": ["a search for a fragment's poses with the learned potential PET-MAD (131 atoms): 1,246 s on 16 vCPUs (AMD EPYC).", "a search for a step's saddles with the learned potential PET-MAD (131 atoms): 1,249 s on 16 vCPUs (AMD EPYC).", "rev-vdW-DF2 search for a saddle and its ends in our DFT code, with the learned potential PET-MAD choosing the steps, 2 runs (131 atoms): 804 to 3,921 s each on 16 vCPUs (Intel Xeon).", "rev-vdW-DF2 relaxation of a slab in our DFT code (112 atoms): 59 s on 16 vCPUs (Intel Xeon).", "rev-vdW-DF2 single point on a slab in our DFT code, with a search for lower electronic states, 3 runs (112 to 131 atoms): 43 to 1,091 s each on 16 vCPUs (AMD EPYC, Intel Xeon).", "r²SCAN+rVV10 single point on a slab in our DFT code, with a search for lower electronic states, 2 runs (112 to 131 atoms): 177 to 400 s each on 16 vCPUs (AMD EPYC, Intel Xeon).", "optB88-vdW single point on a slab in our DFT code, with a search for lower electronic states, 2 runs (112 to 131 atoms): 92 to 302 s each on 16 vCPUs (AMD EPYC, Intel Xeon).", "RPBE single point on a slab in our DFT code, with a search for lower electronic states, 2 runs (112 to 131 atoms): 69 to 126 s each on 16 vCPUs (AMD EPYC, Intel Xeon).", "searches for saddles and their ends with a learned potential, and not DFT (131 atoms): 56 s on one shared H100.", "rev-vdW-DF2 force constants of an adsorbate by finite differences in our DFT code, 4 runs (131 atoms): 948 to 1,720 s each on 16 vCPUs (AMD EPYC, Intel Xeon)."]}